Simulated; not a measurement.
{"formula": "C5H10N2O5", "space_group": "C2/c", "property": "band gap", "method": {"name": "HSE06, without phonons or spin–orbit coupling, but for the values that name the coupling", "program": "dft", "known_error": "In our tests on crystals of molecules or rare-gas atoms, HSE06's gap was 2 to 4.6 eV narrower than our G₀W₀'s and 3.8 narrower than one measured band gap, though 0.3 above one edge of absorption."}, "notes": ["Coordinates of k are in the reciprocal axes of the conventional cell."], "structure": {"cell": {"a": 18.584, "b": 6.438, "c": 6.179, "beta": 89.49}, "sites": [["C", "4e", 0, 0.2473, 0.25], ["C", "8f", 0.1601, 0.1256, 0.9161], ["C", "8f", 0.2169, 0.2887, 0.9418], ["H", "8f", 0.0583, 0.5062, 0.3368], ["H", "8f", 0.0615, 0.0887, 0.8238], ["H", "8f", 0.0954, 0.2641, 0.4], ["H", "8f", 0.1933, 0.4234, 0.0232], ["H", "8f", 0.2314, 0.3399, 0.778], ["O", "4e", 0, 0.0499, 0.25], ["O", "8f", 0.0976, 0.2041, 0.8561], ["O", "8f", 0.17, 0.0605, 0.4418], ["N", "8f", 0.0529, 0.3502, 0.3487]], "relaxed_in": "r²SCAN+rVV10", "starting_structure": "a measured one from the Crystallography Open Database"}, "values": {"band_gap_eV": 6.57, "gap_type": "direct", "valence_top_at": "zone-boundary point k = (1, 0, 0)", "conduction_bottom_at": "zone-boundary point k = (1, 0, 0)", "least_direct_gap_eV": 6.57, "band_gap_with_spin_orbit_eV": 6.57}, "ground_state": {"method": "r²SCAN+rVV10", "program": "dft", "energy_above_hull_meV_per_atom": 90, "band_gap_eV": 5.35, "magnetic_order": "none"}, "notes_on_the_results": {"notes": ["The valence bands are as high at the zone-boundary point k = (0.5, 0.5, 0.5), to within 0.01 eV.", "Spin–orbit coupling doesn't change the gap in r²SCAN on this structure, and so is taken not to change HSE06's.", "The remaining notes are on the crystal's structure and ground state.", "Its volume ends 6% smaller than in the measured structure from which it began. The calculation leaves out thermal and zero-point expansion."]}, "run_times": {"this_property": ["HSE06 single point with band energies (44 atoms, 15 k-points, bands at 6 k-points): 19 s on 16 vCPUs (Intel Xeon 6975P-C).", "r²SCAN single point (44 atoms, 24 k-points): 9 s on 4 vCPUs (Intel Xeon).", "r²SCAN single point (44 atoms, 96 k-points): 11 s on 16 vCPUs (Intel Xeon).", "r²SCAN single point with band energies, 2 runs (44 atoms, 24 k-points): 10 s (bands at 67 k-points) and 19 s (bands at 34 k-points) on 16 vCPUs.", "r²SCAN+SOC single point with band energies (44 atoms, 24 k-points, with a search for the band edges over many further k-points): 18 s on 16 vCPUs (AMD EPYC).", "Together these used 21 vCPU-minutes.", "Of these, the runs added for a study of the band edges with spin–orbit coupling (methods run: r²SCAN, r²SCAN+SOC) used 16 vCPU-minutes.", "A calculation may also rest on runs that weren't added for it."]}}